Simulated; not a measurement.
{"formula": "TaFe4Al3", "space_group": "P4/mmm", "property": "magnetic ground state among collinear orders", "method": {"name": "r²SCAN", "program": "dft", "known_error": "On metals of V to Ni other than oxides and halides in our tests, it told rightly whether a magnet has a net moment or is an antiferromagnet in 82 of 96, made strong magnets' net moments 14% too large on average, and gave moments to 13 of 22 that have no magnetic order. Its competing phases and elements may have used any of our builds. Put on one zero, their energies agreed within 0.13 meV per atom in nine of ten, but about one magnetic run in fifty ended in another state."}, "notes": ["The moments are spins alone, and a site's is that within a sphere whose radius is about 0.4 of its atom's shortest bond.", "A label such as Fe1 counts that element's sites, in the structure's order.", "The values with spin–orbit coupling rest on a further run, with no atom moved and the spins started along c. All the others leave it out.", "r²SCAN puts the magnetic metals Cr, Fe and Co too low in energy beside many of their compounds, so one that has been made can seem unstable, most of all where that element is among its competing phases.", "Plain r²SCAN's moments in the antiferromagnetic metals that we tested were about right where the measured ones are large, but 1 to 2 μB too high where those are about 2 μB or less. Plain r²SCAN also gives moments, small or large, to many metals that have no magnetic order."], "caution": "Some of these results are doubtful; see the notes after them.", "structure": {"cell": {"a": 3.031, "c": 11.198}, "sites": [["Ta", "1a", 0, 0, 0], ["Fe", "2h", 0.5, 0.5, 0.1326], ["Fe", "2h", 0.5, 0.5, 0.3872], ["Al", "1b", 0, 0, 0.5], ["Al", "2g", 0, 0, 0.2565]], "relaxed_in": "r²SCAN", "starting_structure": "a calculated one from the Alexandria database"}, "values": {"magnetic_order": "antiferromagnetic", "kind_of_order_is_decided_in_this_method": true, "net_moment_μB_per_formula_unit": 0.0, "site_moments_μB": {"Fe1": [1.41, -1.41], "Fe2": [2.19, -2.19]}, "with_spin_orbit": {"sizes_of_spin_moments_μB": {"Fe": {"from": 1.41, "to": 2.19}}}, "without_it_on_the_same_k_points": {"sizes_of_spin_moments_μB": {"Fe": {"from": 1.41, "to": 2.19}}}, "list_of_orders": [{"order": "the ground state's order (spins opposed in none of the Fe2–Fe2 pairs at 2.54 Å, all of the Fe1–Fe2 pairs at 2.84 Å, none of the Fe1–Fe1 pairs at 2.92 Å and half at 3.02 Å)", "energy_meV_per_magnetic_atom": -50}, {"order": "spins opposed in none of the Fe2–Fe2 pairs at 2.54 Å, all of the Fe1–Fe2 pairs at 2.84 Å, all of the Fe1–Fe1 pairs at 2.92 Å and half at 3.02 Å", "energy_meV_per_magnetic_atom": -33}, {"order": "spins opposed in none of the Fe2–Fe2 pairs at 2.54 Å, all of the Fe1–Fe2 pairs at 2.84 Å, all of the Fe1–Fe1 pairs at 2.92 Å and none at 3.02 Å", "energy_meV_per_magnetic_atom": -15.4}, {"order": "spins opposed in none of the Fe2–Fe2 pairs at 2.54 Å, all of the Fe1–Fe2 pairs at 2.84 Å, none of the Fe1–Fe1 pairs at 2.92 Å and none at 3.02 Å", "energy_meV_per_magnetic_atom": 0}, {"order": "spins opposed in all of the Fe2–Fe2 pairs at 2.54 Å, all of the Fe1–Fe2 pairs at 2.84 Å, none of the Fe1–Fe1 pairs at 2.92 Å and half at 3.02 Å", "energy_meV_per_magnetic_atom": 23}]}, "ground_state": {"method": "r²SCAN", "program": "dft", "energy_above_hull_meV_per_atom": 83}, "notes_on_the_results": {"notes": ["By their coarse meshes of k-points, the list's energies can be several meV off.", "Spins are parallel out to 2.53 Å, and opposed in all of the Fe1–Fe2 pairs at 2.85 Å and in none of the Fe1–Fe1 pairs at 2.97 Å. The spins form (102) layers 1.4 Å apart, two up and two down.", "This is the lowest state found from 32 collinear starts. The list's distances and energies, per Fe, are from rougher runs with fewer k-points, on the structure relaxed from parallel spins. With the two compared states relaxed and with the full k-points, this state lies 66 meV per Fe below the state that parallel spins led to. Some spins of a parallel start turned over by themselves, so there is no relaxed parallel state to compare with. One of the rougher runs did end with its spins parallel on Fe1 and Fe2 with the smaller Fe1 and the smaller Fe2 opposed (0.4 to 2.3 μB on Fe), at +73 on the list's scale. The list leaves out further states, from +12.6 up.", "In its magnetic order, a distortion strains the crystal by up to 2.4%, which is averaged out in the structure that is given."]}}